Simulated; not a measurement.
{"formula": "Au3Sb", "space_group": "Pmmn", "property": "relaxed structure and formation energy", "method": {"name": "r²SCAN", "program": "dft", "known_error": "On compounds other than oxides and halides in our tests, it missed measured formation enthalpies by 0.06 eV per atom and volumes by 1.6% on average. Its competing phases and elements may have used any of our builds. Put on one zero, their energies agreed within 0.13 meV per atom in nine of ten, but about one magnetic run in fifty ended in another state."}, "notes": ["The values with spin–orbit coupling rest on a further run, with no atom moved. All the others leave it out.", "The hull is built from a list of measured and predicted phases of these elements, in the same method. Most of those were relaxed by a learned potential and then loosely by DFT, which in a few left the potential's cell as it was.", "In our tests the cohesive energies of 22 transition metals missed by 0.4 eV per atom on average, and a compound carries its elements' errors in proportion.", "The states at the Fermi level are averaged over about 0.1 eV.", "A label such as Au1 counts that element's sites, in the structure's order.", "The formation energy is relative to fcc Au and rhombohedral Sb."], "caution": "Some of these results are doubtful; see the notes after them.", "values": {"formation_energy_eV_per_atom": 0.065, "energy_above_hull_meV_per_atom": 88, "cohesive_energy_eV_per_atom": 3.14, "band_gap_eV": 0.0, "states_at_fermi_level_per_eV_per_atom": 0.38, "unenhanced_sommerfeld_coefficient_mJ_per_K2_per_mol_of_atoms": 0.9, "density_g_per_cm3": 14.41, "volume_Å3_per_atom": 20.54, "magnetic_order": "none", "formation_energy_with_spin_orbit_eV_per_atom": 0.072, "band_gap_with_spin_orbit_eV": 0.0, "states_at_fermi_level_with_spin_orbit_per_eV_per_atom": 0.38, "dimensions_of_bonding": 3, "is_polar": false, "nearest_neighbours_Å": {"Au–Au": 2.77, "Au–Sb": 2.84}, "neighbours": {"Au1": "4 Sb (2 at 2.84 and 2 at 2.86 Å) and 4 Au at 2.88 Å", "Au2": "6 Au at 2.77 to 2.88 Å and 2 Sb at 3.01 Å", "Sb": "8 Au (2 at 2.84, 2 at 2.86 and 4 at 3.01 Å)"}, "shortest_distances_of_other_pairs_Å": {"Sb–Sb": 3.82}, "lowest_mixture_of_other_formulas": [{"formula": "Au", "share_of_atoms": 0.625}, {"formula": "AuSb2", "space_group": "Pa-3", "share_of_atoms": 0.375, "formation_energy_eV_per_atom": -0.059, "structure_is_from": "the Materials Project"}], "energy_above_that_mixture_meV_per_atom": 88}, "structure": {"origin_choice": 2, "cell": {"a": 3.82, "b": 5.659, "c": 7.6}, "sites": [["Au", "2a", 0.25, 0.25, 0.1548], ["Au", "4e", 0.25, 0.0018, 0.6317], ["Sb", "2b", 0.25, 0.75, 0.1244]], "relaxed_in": "r²SCAN", "before_relaxation": {"source": "a calculated one from the Alexandria database", "space_group": "Pmmn", "origin_choice": 2, "cell": {"a": 5.055, "b": 6.036, "c": 5.222}, "sites": [["Au", "2a", 0.25, 0.25, 0.1695], ["Au", "4e", 0.25, 0.0035, 0.6569], ["Sb", "2b", 0.25, 0.75, 0.1507]]}}, "notes_on_the_results": {"notes": ["DFT reaches this structure both by itself and after a learned potential has taken the relaxation's first steps. No distortion of lower symmetry was looked for, except any that an order of spins or orbitals brings, so the crystal may be unstable against one.", "The crystal's relaxation moved far from the starting structure.", "Another structure of this formula, one from Alexandria in space group Pnma, lies 18 meV per atom below the crystal. That structure has a formation energy of 0.047 eV per atom and 20.7 Å³ per atom, and is listed with 16 atoms in its primitive cell. On its own mesh of k-points, that structure's gap is zero in r²SCAN.", "No lower state came from starting with parallel spins."]}, "run_times": {"relaxation_and_ground_state": ["r²SCAN single point, 6 runs (8 atoms): from 13 s (192 k-points, light settings) to 32 s (550 k-points) on 4 vCPUs (Intel Xeon), summing to 2.0 min.", "r²SCAN relaxation, 3 runs (8 atoms): from 7 s (240 k-points, 5 steps) to 23 s (550 k-points, 6 steps) on 16 vCPUs, summing to 46 s.", "r²SCAN relaxation, 2 runs (8 atoms, 96 k-points): 25 s (4 steps) and 63 s (16 steps) on 4 vCPUs (Intel Xeon).", "r²SCAN single point with band energies (8 atoms, 280 k-points, bands at 212 k-points): 13 s on 16 vCPUs (Intel Xeon).", "r²SCAN single point with density of states (8 atoms, 108 k-points, 864-point k-mesh for the density of states): 35 s on 4 vCPUs (Intel Xeon).", "r²SCAN+SOC single point with density of states (8 atoms, 108 k-points, 864-point k-mesh for the density of states): 40 s on 16 vCPUs (Intel Xeon).", "Together these used 43 vCPU-minutes."]}}